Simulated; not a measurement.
{"formula": "MnNp2N3", "space_group": "Immm", "property": "electric field gradients and quadrupole couplings", "method": {"name": "r²SCAN", "program": "dft", "known_error": "In our tests on 74 crystals, none a known magnet or with a U, 83 quadrupole couplings lay typically 10% from the measured ones, but small ones can be far off, and in four salts with nearly degenerate d orbitals Fe's Mössbauer splittings were mostly 1.6 to 3 times too large."}, "notes": ["The gradients are for atoms at rest. Vzz is the tensor's principal value of largest size. A coupling is the size of eQVzz/h, for the isotope's tabulated quadrupole moment Q (Stone, IAEA, INDC(NDS)-0833, 2021). A site's number counts its element's sites in the structure's order.", "Spin–orbit coupling is left out, which can move the gradients at and beside Np. In our tests it moved some heavy elements' by next to nothing, and Bi's in Bi₂Se₃ by over half.", "The gradients are those of the magnetic state, whose order, uneven filling of the orbitals or slight distortion can give a site a gradient or an asymmetry that the structure's symmetry forbids. Where it makes a site's atoms differ, the largest is given. An NQR line leaves out the hyperfine field of that order, which would split it.", "The remaining notes are on the crystal's structure and ground state.", "A partly filled 5f shell has several states in r²SCAN, and a calculation can end in one that is up to 0.1 eV per atom above the lowest, with another gap and another ranking of the magnetic orders. In our tests, r²SCAN's volumes for metals with moments on uranium, plutonium or americium ran from 6% too small to 15% too large.", "The ground state's moments on neptunium are the spins alone, without the orbital moments that spin–orbit coupling brings. The real moments on neptunium, and their order, may be quite different, and in many such metals they vanish.", "DFT can miss strong correlation in the 5f bands of neptunium, so the real states at the Fermi level may be quite different.", "r²SCAN can give a metal moments that are too large, or that the real one lacks, and can choose the wrong order."], "caution": "Some of these results are doubtful; see the notes after them.", "structure": {"cell": {"a": 3.373, "b": 3.786, "c": 12.294}, "sites": [["Mn", "2a", 0, 0, 0], ["Np", "4i", 0, 0, 0.3535], ["N", "2d", 0.5, 0, 0.5], ["N", "4i", 0, 0, 0.1655]], "relaxed_in": "r²SCAN", "starting_structure": "a calculated one, made by putting other elements into a structure from the Materials Project or the Crystallography Open Database and relaxing it with the learned potential PET-OMat"}, "values": {"sites": {"Mn": {"Vzz_1e21_V_per_m2": -5.1, "asymmetry": 0.4, "Vzz_axis": "along b (towards a neighbouring N)", "isotope": "55Mn", "quadrupole_coupling_size_MHz": 40.7, "highest_NQR_line_MHz": 11.8}, "Np": {"Vzz_1e21_V_per_m2": null}, "N1": {"Vzz_1e21_V_per_m2": -0.93, "asymmetry": 0.75, "isotope": "14N", "quadrupole_coupling_size_MHz": 0.462, "highest_NQR_line_MHz": 0.433}, "N2": {"Vzz_1e21_V_per_m2": -0.34, "asymmetry": 0.14, "isotope": "14N", "quadrupole_coupling_size_MHz": 0.167, "highest_NQR_line_MHz": 0.131}}}, "ground_state": {"method": "r²SCAN", "program": "dft", "energy_above_hull_meV_per_atom": 0, "magnetic_order": "ferrimagnetic"}, "notes_on_the_results": {"notes": ["In 10²¹ V/m², Vzz comes out as −16.9 (asymmetry 0.19) at Np. That isn't given as a value, since the f shell may be partly filled, and this calculation can't be relied on for which of its orbitals are filled.", "By Löwdin's projections, Mn's d orbitals hold 5.46 electrons, and dxy + dx²−y² − (dxz + dyz)/2 − dz² is +0.25, with z along the axis of Vzz. These counts move charge from anions to cations, so they compare only between sites with like neighbours, and to about 0.03 electron. A positive imbalance makes Vzz more positive, but uneven p orbitals, which aren't counted, often outweigh it.", "At N1 and N2, a coarser mesh of k-points may change the gradient by up to a quarter, or by 0.04 × 10²¹ V/m² where it is small.", "The remaining notes are on the crystal's structure and ground state.", "Spin–orbit coupling takes the ground state's density of states at the Fermi level from 0.30 to 0.39 per eV per atom."]}, "run_times": {"this_property": ["r²SCAN single point with electric field gradients, 2 runs (6 atoms, spin-polarised): 79 s (2,688 k-points) and 3.4 min (5,760 k-points) on 16 vCPUs (Intel Xeon).", "r²SCAN single point (6 atoms, 1,125 k-points, spin-polarised): 42 s on 4 vCPUs (AMD EPYC).", "Together these used 77 vCPU-minutes."]}}